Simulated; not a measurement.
{"film": "amorphous In–Zn oxide (In:Zn = 1:3)", "defect": "none", "method": "Plane-wave PAW DFT in VASP 6.6.1, with the potentials In_d, Ga_d_GW, Zn, O and H, at 450 eV, in a periodic amorphous cell of about 72 metal atoms, made self-consistent at the one k-point (¼, ¼, ¼). Each run begins with a rough one in PBEsol, which in a charged cell gives a BRMIX warning, as it starts from neutral atoms. Every run is a single point at a structure that r²SCAN relaxed in our DFT code, in a cell that a learned potential had quenched. r²SCAN and LAK are meta-GGAs, and HSE06 is a screened hybrid. A quadrupole coupling, as NMR sees it, is C_Q = eQV_zz/h, where V_zz is the largest principal value in size of the electric field gradient at the nucleus, with the atoms at rest and no spin. η is that tensor's asymmetry, from 0 to 1, and near 1 the sign of C_Q means little. Q is 2.85783 for ²H, −25.58 for ¹⁷O, 772 for ¹¹⁵In, 107 for ⁷¹Ga and 122 for ⁶⁷Zn, in mb (Pyykkö, Mol. Phys. 116, 1328, 2018), the last good to 8%. The cores are frozen, so their polarisation is left out. Semicore r²SCAN frees the s and p shells under the metals' d shells, with their _sv_GW potentials at 520 eV. In, Ga and Zn count as bonded to O within 2.65, 2.35 and 2.5 Å, and to H within 2.45, 2.2 and 2.25, and H to O within 1.3.", "film's_making": "The film is modelled by 7 cubic, periodic and stoichiometric cells of 153 atoms, with no surface and no hydrogen of their own. A learned potential cooled each from a melt, at 30 K/ps from 1,900 to 700 K, at no pressure. Most compositions were cooled more slowly, but those like this one then tend to crystallise. 3 more of this film's cells were dropped for beginning to crystallise. r²SCAN relaxed the cells to zero pressure, though a cube keeps a shear stress of about 1 GPa, and aged them: it put a vacancy (neutral, and +2) or a proton at each O, or a hydride beside each metal atom, relaxed, undid that and relaxed again, and kept any form that was over 0.04 eV lower with no O–O or metal–metal bond. A wider search can still find lower ones. A sputtered or ALD film isn't made so, and its structure may differ.", "known_errors": "Against PySCF's r²SCAN with all electrons in 11 small molecules, the gradients at In, Ga and Zn were on average 10 to 12% too small with the usual potentials, and 2 to 4% with semicore ones, which free the next s and p shells. With either they were about 4% too small at O, and 3% too large at H. In four cells of amorphous InGaZnO₄, semicore potentials raised In's by 10%, Ga's by 9% and Zn's by 4%. No value here is corrected for that. In five defects' cells with the usual potentials, a cutoff of 600 eV or four k-points moved an element's in r²SCAN by under 1% on average. No larger cell was tried, and no second code has repeated a film.", "lab_check": "Against seven measured couplings of Zn, Ga and O in crystalline oxides and hydroxides, r²SCAN's median miss was 20%, which misses our bar of 15%, LAK's 20% and HSE06's 18%. r²SCAN's were 20 to 26% too small at three Ga, 43% at the one Zn, and up to 17% too large at three O. With semicore potentials, which we tried afterwards, its median miss was 18%. We found none at In or H, or in a film.", "series": "Quadrupole couplings: perfect cells of amorphous In–Zn oxide (In:Zn = 1:3)", "cell": {"name": "cell 6", "atoms": "In18 Zn54 O81", "side_Å": 12.46, "film's_density_g/cm³": 6.03}, "¹¹⁵In": {"columns": "the atom (and its neighbours), its shortest and longest bonds in Å, C_Q in MHz in r²SCAN, LAK, HSE06 and semicore r²SCAN, and η in r²SCAN", "rows": ["0 (6 O) 2.10 2.51 231 230 245 247 0.25", "1 (5 O) 2.06 2.24 -220 -219 -231 -241 0.69", "2 (5 O) 2.10 2.19 147 145 156 175 0.83", "3 (5 O) 2.09 2.31 -184 -180 -196 -194 0.89", "4 (6 O) 2.09 2.37 227 225 241 255 0.98", "5 (5 O) 2.11 2.19 228 225 240 243 0.72", "6 (6 O) 2.16 2.31 77 77 82 94 0.43", "7 (6 O) 2.05 2.43 -205 -205 -218 215 0.93", "8 (6 O) 2.13 2.27 -128 -126 -135 -133 0.32", "9 (6 O) 2.10 2.37 239 237 251 253 0.93", "10 (5 O) 2.05 2.24 119 117 124 138 0.92", "11 (6 O) 2.07 2.37 -228 -228 -241 -237 0.83", "12 (5 O) 2.10 2.24 92 91 99 96 0.40", "13 (5 O) 2.10 2.20 -118 -117 -125 -134 0.56", "14 (6 O) 2.13 2.44 274 272 287 299 0.15", "15 (5 O) 2.09 2.28 -154 -153 -163 -159 0.17", "16 (5 O) 2.11 2.20 169 167 179 194 0.59", "17 (4 O) 2.02 2.13 290 286 303 323 0.83"], "mean_size_of_C_Q_MHz": {"all": {"r²SCAN": 185, "LAK": 183, "HSE06": 195, "semicore r²SCAN": 202}, "the 9 with 5 O": {"r²SCAN": 159, "LAK": 157, "HSE06": 168, "semicore r²SCAN": 175}, "the 8 with 6 O": {"r²SCAN": 201, "LAK": 200, "HSE06": 213, "semicore r²SCAN": 217}}}, "⁶⁷Zn": {"columns": "the atom (and its neighbours), its shortest and longest bonds in Å, C_Q in MHz in r²SCAN, LAK, HSE06 and semicore r²SCAN, and η in r²SCAN", "rows": ["18 (4 O) 1.95 2.00 24.1 24.6 24.3 25.5 0.51", "19 (4 O) 1.89 2.04 23.6 24.0 24.1 23.9 0.45", "20 (4 O) 1.98 2.08 21.0 21.4 21.3 22.4 0.63", "21 (4 O) 1.92 2.02 12.1 12.4 12.5 12.0 0.93", "22 (5 O) 2.01 2.30 -14.3 -14.8 -14.7 -14.7 0.84", "23 (4 O) 1.88 2.19 30.8 31.3 31.4 31.0 0.52", "24 (5 O) 1.96 2.16 25.4 26.0 25.5 26.5 0.48", "25 (4 O) 1.91 2.04 -10.2 -10.3 -10.5 -10.9 0.80", "26 (4 O) 1.97 2.14 18.2 18.7 18.7 19.0 0.58", "27 (4 O) 1.92 2.02 7.4 7.3 7.6 7.5 0.85", "28 (4 O) 1.90 2.05 21.5 21.9 22.2 21.9 0.87", "29 (4 O) 1.96 2.15 37.8 38.8 38.1 39.7 0.55", "30 (4 O) 1.95 2.02 15.1 15.5 15.3 15.2 0.37", "31 (4 O) 1.92 1.99 19.4 19.7 19.8 19.4 0.10", "32 (4 O) 1.97 2.03 15.3 15.6 15.5 16.6 0.71", "33 (4 O) 1.88 2.02 25.9 26.4 26.3 26.7 0.54", "34 (4 O) 1.88 2.04 16.6 17.0 17.1 16.2 0.84", "35 (4 O) 1.87 2.09 -22.6 -22.9 -23.7 -23.8 0.35", "36 (4 O) 1.92 2.05 -17.2 -17.4 -18.1 -18.3 0.17", "37 (4 O) 1.91 1.99 22.3 22.7 22.7 22.7 0.12", "38 (4 O) 1.85 2.21 -37.6 -37.9 -39.9 -39.1 0.47", "39 (4 O) 1.96 2.05 15.5 15.9 16.1 15.7 0.69", "40 (4 O) 1.90 2.05 17.1 17.5 17.6 17.0 0.19", "41 (4 O) 1.95 1.97 10.4 10.6 10.8 11.5 0.83", "42 (4 O) 1.98 2.04 17.5 18.0 17.8 19.0 0.49", "43 (4 O) 1.87 2.10 30.3 30.8 30.9 31.0 0.52", "44 (4 O) 1.95 2.05 18.3 18.8 18.5 19.3 0.54", "45 (4 O) 1.94 1.99 -12.0 -12.2 -12.5 -10.7 0.28", "46 (4 O) 1.90 2.03 26.1 26.7 26.8 26.5 0.28", "47 (4 O) 1.89 2.10 -27.6 -28.0 -28.6 -28.1 0.86", "48 (4 O) 1.91 2.01 -19.0 -19.2 -19.9 -19.5 0.25", "49 (3 O) 1.88 1.92 55.0 56.0 55.8 57.5 0.25", "50 (4 O) 1.95 1.99 11.9 12.1 12.1 -11.8 0.94", "51 (4 O) 1.95 2.03 -20.5 -20.9 -21.6 -21.9 0.82", "52 (4 O) 1.89 2.08 -24.1 -24.4 -25.4 -25.3 0.42", "53 (4 O) 1.92 1.99 -9.0 9.2 9.3 -9.8 0.99", "54 (4 O) 1.85 2.19 28.7 29.4 -29.7 -29.2 0.97", "55 (4 O) 1.93 2.10 22.1 22.6 22.7 22.1 0.74", "56 (4 O) 1.93 1.98 15.2 15.5 15.5 15.2 0.75", "57 (4 O) 1.96 2.04 11.5 11.7 11.7 11.3 0.70", "58 (4 O) 1.92 2.00 -16.0 -16.3 -16.8 -16.6 0.55", "59 (4 O) 1.92 2.07 -22.6 -22.8 -23.9 -22.8 0.76", "60 (4 O) 1.90 2.07 -25.4 -25.8 -26.6 -26.6 0.28", "61 (4 O) 1.89 2.08 -18.2 -18.4 -19.0 -18.8 0.93", "62 (4 O) 1.97 2.00 14.5 14.9 14.8 14.7 0.51", "63 (5 O) 1.93 2.41 -25.3 -25.8 -26.2 -26.5 0.44", "64 (4 O) 1.94 1.98 16.9 17.1 17.2 17.5 0.70", "65 (4 O) 1.93 2.03 25.0 25.5 25.3 26.4 0.23", "66 (3 O) 1.85 1.91 54.7 55.6 55.5 56.6 0.35", "67 (4 O) 1.95 2.09 48.3 49.3 48.4 50.9 0.24", "68 (4 O) 1.96 2.04 -18.5 -18.8 -19.4 -19.9 0.74", "69 (4 O) 1.94 2.02 -13.0 -13.2 -13.4 -14.1 0.40", "70 (4 O) 1.88 1.96 -14.6 -14.9 -15.3 -14.6 0.93", "71 (4 O) 1.93 2.02 13.2 13.3 13.4 13.8 0.81"], "mean_size_of_C_Q_MHz": {"all": {"r²SCAN": 21.4, "LAK": 21.8, "HSE06": 22.0, "semicore r²SCAN": 22.1}, "the 49 with 4 O": {"r²SCAN": 20.0, "LAK": 20.4, "HSE06": 20.6, "semicore r²SCAN": 20.7}, "the 3 with 5 O": {"r²SCAN": 21.7, "LAK": 22.2, "HSE06": 22.1, "semicore r²SCAN": 22.6}}}, "¹⁷O": {"columns": "the atom (and its neighbours), its shortest and longest bonds in Å, C_Q in MHz in r²SCAN, LAK, HSE06 and semicore r²SCAN, and η in r²SCAN", "rows": ["72 (InZn3) 1.97 2.20 -2.43 -2.26 -2.61 -2.43 0.55", "73 (Zn3) 1.90 1.96 -1.91 -1.84 -1.96 -1.90 0.69", "74 (In2Zn2) 1.98 2.24 2.86 2.68 2.96 2.85 0.37", "75 (InZn3) 1.98 2.28 2.25 2.14 2.34 2.25 0.49", "76 (InZn3) 2.01 2.07 3.27 3.16 3.40 3.26 0.58", "77 (Zn4) 1.92 2.19 3.59 3.27 3.76 3.58 0.22", "78 (In2Zn2) 1.98 2.37 -2.42 -2.29 -2.57 -2.39 0.04", "79 (Zn4) 1.92 2.04 -1.49 -1.47 -1.53 -1.48 0.01", "80 (InZn3) 1.97 2.22 -2.83 -2.73 -2.97 -2.82 0.45", "81 (InZn3) 1.91 2.22 -2.59 -2.51 -2.64 -2.57 0.73", "82 (In2Zn2) 1.96 2.18 1.12 1.02 1.24 1.13 0.47", "83 (Zn4) 1.93 2.03 -1.99 -1.96 -2.01 -1.97 0.28", "84 (Zn4) 1.89 2.02 -2.61 -2.46 -2.69 -2.62 0.36", "85 (InZn3) 1.95 2.14 -2.46 -2.31 -2.61 -2.45 0.43", "86 (In3Zn) 2.10 2.20 2.34 2.29 2.38 2.31 0.43", "87 (InZn3) 1.96 2.16 2.86 2.70 2.99 2.86 0.45", "88 (InZn3) 1.93 2.12 2.16 2.03 2.25 2.15 0.47", "89 (In3Zn) 2.08 2.23 -2.01 -1.83 -2.20 -2.01 0.19", "90 (In2Zn) 1.95 2.13 3.91 3.63 4.11 3.90 0.82", "91 (InZn3) 1.96 2.14 -2.93 -2.79 -3.06 -2.91 0.32", "92 (InZn3) 1.85 2.13 2.77 2.69 2.86 2.76 0.65", "93 (In4) 2.11 2.51 1.97 1.84 2.12 1.97 0.70", "94 (InZn3) 1.94 2.11 2.08 2.05 2.12 2.06 0.65", "95 (InZn3) 1.95 2.12 -2.64 -2.50 -2.78 -2.62 0.70", "96 (InZn3) 2.01 2.10 2.23 -2.03 2.38 2.23 0.91", "97 (InZn3) 1.92 2.20 2.87 2.70 3.00 2.87 0.09", "98 (InZn2) 1.93 2.02 2.31 2.11 2.41 2.32 0.86", "99 (InZn3) 1.97 2.24 -2.36 -2.24 -2.37 -2.32 0.56", "100 (Zn4) 1.94 2.10 2.30 2.18 2.41 2.29 0.12", "101 (InZn3) 1.91 2.19 2.13 2.02 2.22 2.13 0.85", "102 (Zn4) 1.88 1.98 1.09 1.00 1.12 1.09 0.83", "103 (Zn4) 1.90 2.02 1.66 1.44 1.77 1.66 0.65", "104 (Zn4) 1.92 2.02 -2.72 -2.60 -2.82 -2.70 0.91", "105 (InZn3) 1.94 2.15 -2.15 -1.97 -2.34 -2.14 0.80", "106 (InZn3) 1.96 2.41 -3.82 -3.50 -4.07 -3.82 0.88", "107 (In2Zn2) 1.95 2.27 2.59 2.45 2.72 2.59 0.67", "108 (InZn3) 1.92 2.43 3.32 3.10 3.45 3.31 0.71", "109 (Zn4) 1.88 2.00 1.64 1.58 1.69 1.63 0.20", "110 (In2Zn2) 2.03 2.28 2.33 2.26 2.49 2.34 0.45", "111 (InZn3) 1.94 2.16 -1.54 -1.53 -1.62 -1.52 0.63", "112 (In2Zn2) 1.92 2.28 -2.48 -2.37 -2.59 -2.46 0.24", "113 (In3Zn) 1.96 2.37 2.92 2.70 3.11 2.91 0.16", "114 (InZn2) 1.85 2.06 4.84 4.49 5.03 4.84 0.21", "115 (In2Zn2) 1.89 2.19 0.63 0.64 0.65 0.64 0.37", "116 (In3Zn) 2.07 2.26 -2.31 -2.14 -2.48 -2.29 0.44", "117 (In3Zn) 1.88 2.36 3.03 2.93 3.09 3.01 0.78", "118 (InZn3) 1.89 2.11 2.15 -2.01 2.29 2.16 0.93", "119 (In2Zn2) 1.93 2.24 1.08 1.02 1.13 1.07 0.41", "120 (Zn4) 1.89 2.21 3.10 2.86 3.20 3.08 0.54", "121 (InZn3) 1.92 2.16 2.49 -2.35 2.68 2.49 0.98", "122 (Zn4) 1.88 1.99 1.93 1.82 2.00 1.93 0.91", "123 (Zn4) 1.96 2.08 1.93 1.73 2.04 1.92 0.69", "124 (InZn3) 1.91 2.13 1.73 1.61 1.81 1.73 0.49", "125 (InZn3) 1.92 2.19 2.06 2.04 2.11 2.05 0.46", "126 (InZn2) 1.88 2.10 2.87 2.74 2.98 2.87 0.23", "127 (InZn3) 1.92 2.15 0.73 0.81 0.69 0.72 0.66", "128 (InZn3) 1.92 2.13 1.93 1.84 -2.04 1.93 0.99", "129 (Zn4) 1.88 1.99 -1.47 -1.42 -1.52 -1.47 0.45", "130 (Zn3) 1.85 1.89 4.61 4.29 4.81 4.62 0.60", "131 (In2Zn2) 1.99 2.27 2.43 2.25 2.57 2.43 0.37", "132 (Zn3) 1.87 1.90 4.19 3.95 4.34 4.19 0.72", "133 (In2Zn) 1.97 2.13 2.87 2.67 3.04 2.87 0.64", "134 (Zn4) 1.97 2.08 -2.43 -2.33 -2.49 -2.42 0.41", "135 (Zn4) 1.95 2.30 2.08 1.98 2.15 2.07 0.42", "136 (In4) 2.11 2.24 2.22 2.07 2.36 2.21 0.40", "137 (InZn3) 1.95 2.13 -1.82 -1.70 -1.98 -1.81 0.28", "138 (In2Zn2) 2.02 2.31 3.79 3.55 3.96 3.78 0.77", "139 (InZn3) 1.96 2.37 -1.89 -1.85 -1.89 -1.87 0.57", "140 (InZn3) 1.95 2.12 3.08 3.00 3.16 3.07 0.41", "141 (In3Zn) 2.04 2.25 2.26 2.16 2.41 2.25 0.65", "142 (In3Zn) 2.05 2.23 3.64 3.44 3.77 3.62 0.60", "143 (In2Zn2) 2.02 2.24 1.96 1.87 2.10 1.97 0.72", "144 (InZn3) 1.97 2.13 2.10 1.98 2.22 2.09 0.65", "145 (Zn4) 1.93 1.99 -1.68 -1.59 -1.75 -1.67 0.40", "146 (InZn3) 1.93 2.19 2.93 2.78 3.02 2.91 0.57", "147 (InZn2) 1.91 2.09 5.15 4.78 5.38 5.14 0.32", "148 (InZn3) 2.02 2.17 3.25 3.10 3.38 3.23 0.66", "149 (InZn3) 2.00 2.31 -2.76 -2.68 -2.92 -2.76 0.33", "150 (InZn2) 1.91 2.05 4.07 3.75 4.29 4.06 0.72", "151 (In2Zn2) 1.93 2.44 3.58 3.32 3.74 3.57 0.59", "152 (In2Zn2) 1.99 2.21 3.49 3.23 3.69 3.48 0.85"], "mean_size_of_C_Q_MHz": {"all": {"r²SCAN": 2.52, "LAK": 2.38, "HSE06": 2.64, "semicore r²SCAN": 2.52}, "the 10 with 3 metals": {"r²SCAN": 3.67, "LAK": 3.42, "HSE06": 3.84, "semicore r²SCAN": 3.67}, "the 71 with 4 metals": {"r²SCAN": 2.36, "LAK": 2.24, "HSE06": 2.47, "semicore r²SCAN": 2.35}}}, "run_times": ["r²SCAN ground state, with core levels and field gradients, in VASP (153 atoms): 536 s on 16 vCPUs (Intel Xeon).", "LAK ground state, with core levels and field gradients, in VASP (153 atoms): 790 s on 16 vCPUs (AMD EPYC).", "HSE06 ground state, with core levels and field gradients, in VASP (153 atoms): 2,139 s on 16 vCPUs (AMD EPYC).", "semicore r²SCAN ground state, with core levels and field gradients, in VASP (153 atoms): 2,176 s on 16 vCPUs (AMD EPYC)."]}